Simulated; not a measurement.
{"formula": "Al2P2Se6", "space_group": "R3", "property": "spin–orbit splittings at the band edges", "method": {"name": "r²SCAN with spin–orbit coupling", "program": "dft", "known_error": "In our tests on 11 semiconductors with no atom heavier than tellurium, r²SCAN's split-off energies were typically 5% under the measured ones (in Carrier and Wei, arXiv:cond-mat/0403409), while its gaps are usually too narrow, and its spin splittings have had only one test against measurement (Sakano et al., arXiv:1205.3005)."}, "notes": ["The bands, and so the gap, were made self-consistent with spin–orbit coupling, with no atom moved.", "Coordinates of k are in the reciprocal axes of the conventional cell."], "caution": "The crystal's structure or ground state is in some doubt; see the notes after the results.", "values": {"r²SCAN_gap_without_the_coupling_eV": 0.78, "r²SCAN_gap_with_the_coupling_eV": 0.75, "valence_top_at": "near k = (0.2, 0, 1.4)", "conduction_bottom_at": "Γ", "valence_spin_splitting_meV": 52, "conduction_spin_splitting_meV": 0, "conduction_spin_splitting_coefficient_α_eV_Å": 0.18}, "structure": {"cell": {"a": 6.424, "c": 19.122}, "sites": [["Al", "3a", 0, 0, 0], ["Al", "3a", 0, 0, 0.3334], ["P", "3a", 0, 0, 0.5826], ["P", "3a", 0, 0, 0.7029], ["Se", "9b", -0.0021, 0.6747, 0.7488], ["Se", "9b", 0.0492, 0.3335, 0.9237]], "relaxed_in": "r²SCAN+rVV10", "starting_structure": "a calculated one from the Open Quantum Materials Database"}, "ground_state": {"method": "r²SCAN+rVV10", "program": "dft", "energy_above_hull_meV_per_atom": 86, "magnetic_order": "none"}, "notes_on_the_results": {"notes": ["Without the coupling, neither edge is a threefold level that lies clear of the other bands, so no split-off energy is given.", "Spins at the valence edge: the band's two branches lie 52 meV apart. The edge is a valley away from the k-points at which time reversal makes them meet, so it has no linear coefficient.", "Spins at the conduction edge: the band's two branches lie within 1 meV of each other. Near Γ they part by 2αk, with a linear coefficient α of 0.18 eV Å across [0 0 1] and next to nothing along it. The spins circle round the point at right angles to k, in Rashba's pattern. Their component along any one axis makes up at most 50% of their squared length, with each direction of k weighted by its splitting squared. Rashba's pattern makes up 100% of the spins' squared length, with the same weights.", "The remaining notes are on the crystal's structure and ground state.", "At its size, the gap in r²SCAN+rVV10 is typically 20 to 40% too narrow, by our tests, and can be under half the real one."]}, "run_times": {"this_property": ["r²SCAN single point, 2 runs (10 atoms): 8 s (50 k-points) and 17 s (196 k-points) on 4 vCPUs (AMD EPYC).", "r²SCAN single point with band energies (10 atoms, 100 k-points, bands at 113 k-points): 10 s on 16 vCPUs (AMD EPYC).", "r²SCAN single point with band energies, 3 runs (10 atoms, 100 k-points): from 11 s (bands at 15 k-points) to 18 s (bands at 33 k-points) on 4 vCPUs (AMD EPYC), summing to 45 s.", "r²SCAN+SOC single point with band energies (10 atoms, 81 k-points, with a search for the band edges over many further k-points): 26 s on 16 vCPUs (AMD EPYC).", "Together these used 14 vCPU-minutes."]}}